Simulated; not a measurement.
{"formula": "Lu3Ga5O12", "space_group": "Ia-3d", "property": "point defect", "of": {"defect": "Lu on Ga's site", "site": ["Ga", "16a", 0, 0, 0]}, "method": {"name": "HSE06 supercell at one k-point, with the atoms held where r²SCAN left them after a search in PBEsol, and corrected for its size", "program": "VASP 6.6.1, with our DFT code for the band gap and the permittivities, and pydefect 0.10.1 for the correction"}, "notes": ["An electron that might trap itself beside it wasn't sought.", "The remaining notes are on the crystal's structure and ground state.", "The gap in r²SCAN is typically 20 to 30% too narrow, by our tests."], "caution": "Some of these results are doubtful; see the notes after them.", "structure": {"cell": {"a": 12.172}, "sites": [["Lu", "24c", 0.125, 0, 0.25], ["Ga", "16a", 0, 0, 0], ["Ga", "24d", 0.375, 0, 0.25], ["O", "96h", 0.0266, 0.0569, 0.6505]], "relaxed_in": "r²SCAN", "starting_structure": "a calculated one from the Materials Project"}, "values": {"stable_charges": null, "transition_levels": null}, "ground_state": {"method": "r²SCAN", "program": "our DFT code", "energy_above_hull_meV_per_atom": 0, "magnetic_order": "none"}, "notes_on_the_results": {"notes": ["Charges from +2 to −2 were calculated, in a supercell of 80 atoms whose images lie 10.5 Å apart. There, at one mean-value k-point, away from Γ, VASP relaxed 16 defect structures with PBEsol, and then, with r²SCAN, the best at each charge that the defect held. A relaxation stops, often at its first step in the second functional, once it is predicted to gain under 4 meV more in the first or 8 meV in the second, and that gain is counted. One that runs out of steps may have up to 50 meV left. The size correction (after Kumagai and Oba) uses a static permittivity of 13.2. Of two sites it is on the one that is lowest at a charge of 0, by 1.11 eV in PBEsol. Its other charges were started only there, and on another site its levels may differ.", "VASP then ran HSE06 on two of the defect's structures and on the perfect cell, with the atoms held. Those are the states that were stable in r²SCAN or might become so, and the hybrid hasn't tested any other charge. The valence-band top is the perfect cell's highest level, moved by r²SCAN's step from its k-point to the true top, and the gap of 5.2 eV is HSE06's by our DFT code.", "Its levels in HSE06 aren't settled, since the study in r²SCAN, with self-interaction taken out, traps a hole on it, and the hybrid binds it less than that study does, and by under 0.6 eV if at all, on a structure from that study.", "Counting from the valence-band top, the study from r²SCAN's energies, in the same gap, has (+1/0) at 0.75 eV. That study's energy at a charge of +1 isn't plain r²SCAN's, whose self-interaction tends to spread a carrier. The trapped hole's energy is taken from its orbital, as calculated in the same structure without that carrier. Not all of that study's levels are settled.", "These further numbers aren't settled. By HSE06's own states, at +1 and 0, (+1/0) lies 0.16 eV inside the valence band, and the charge is 0 throughout the gap."], "on_the_method": {"known_error": "This sort of defect wasn't checked systematically, but donors' levels deeper than 0.1 eV were 0.3 eV from measured ones on average, and anion vacancies' 0.5 eV."}}, "run_times": {"this_property": ["Our DFT code, r²SCAN single point (80 atoms, 3×3×3 k-mesh): 17 s on 16 vCPUs (AMD EPYC).", "Our DFT code, HSE06 single point (80 atoms, 2×2×2 k-mesh): 3.9 min on 32 vCPUs (AMD EPYC).", "Our DFT code, r²SCAN single point with band energies (80 atoms, 3×3×3 k-mesh, bands at 4 k-points): 20 s on 16 vCPUs (AMD EPYC).", "Our DFT code, r²SCAN DFPT Γ-point phonons, permittivity and Born charges with their ground state (80 atoms, 3×3×3 k-mesh, further k-points of its own for the field's response): 8.7 min on 16 vCPUs (AMD EPYC).", "pydefect, finite-size charge corrections, 21 runs: 2 to 3 s each on 4 vCPUs (AMD EPYC), summing to 45 s.", "Its runs, timed or not, include those on the perfect crystal, and the semilocal search for the defect's structures."]}}